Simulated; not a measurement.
{"material": "amorphous SiO₂/largely crystalline HfO₂ with an oxide layer of Pr, at 3.6×10¹⁴ cations/cm²", "family": "thinner and thicker dipole layers between amorphous silica and largely crystalline hafnia", "design": {"dopant": "Pr", "codopant": null, "share": 50, "cations": 4}, "added_cations_1e14_per_cm2": {"Pr": 3.63}, "method": "Learned potentials made this structure. NEP89 quenched the two films, and PET-MAD relaxed them, and then, with every mass set to 25 u, melted the middle of the stack at 5000 K, held it at 3200 K for 4.5 ps, cooled it to 1400 K in 9 ps and then to 100 K, and relaxed it. r²SCAN in our DFT code at 500 eV (PAW, Γ point, dipole correction) then relaxed it for up to 12 steps, towards 0.12 eV/Å. Atoms tagged 0 stayed where the potentials put them, and those tagged 2 moved as one body. The undoped stacks' and crystalline oxides' values were calculated beforehand in our DFT code, with the same PAW files. A threshold shift is the vacuum step of a blank, which is the same stack with a layer of HfO₂, less this stack's. The learned potential is poor for open 4f shells, so it melted La in place of Pr, and only the DFT relaxation tells the two apart. There Pr is trivalent, with its 4f electrons held in the core, so their levels are left out of the gap. The blank's layer has as many cations as this one. What HSE06 adds to the blank is taken from a blank with eight. No cell was tested for whether bonds still join the silica to the hafnia.", "check_against_measurements": "At this dose the method failed its check. With La, Al and Y, mean shifts from the blank were 0.165 V off, where predicting no shift gives 0.166, though the three came out in the measured order. From the stack with no layer, which wasn't the check's zero, they were 0.05 V off. The measured values were interpolated or scaled from other doses, and the other elements and quantities are unchecked at this one. No measured shift was compared for Pr.", "limits": "There is no silicon channel, gate metal or fixed charge, and the layer was put at the interface by hand. The potentials have no explicit long-range electrostatics. PET-MAD's energies favour large dipoles more than r²SCAN's do, so it probably exaggerates differences between layers. The slab's free faces can set its gap. The melt's height is fixed by an assumed volume for each oxide, which the added thickness mostly repeats.", "note": "This is one small glass. Its step scatters from glass to glass by 0.6 to 1.2 V, depending on the layer, so only the mean of many is a prediction. A state's shares are as our DFT code divides it among the atoms, and another division would give other shares.", "caution": "Some of these results are doubtful; see the notes after them.", "zero_of_the_shifts": "The blank only adds HfO₂ to HfO₂, which should shift nothing, yet its vacuum step lies 0.21 ± 0.05 V from that of the stack with no layer, for an unknown cause. So the zero of these shifts is unsure by about that much, and those from the blank were mostly more negative than the measured ones.", "threshold_shift_of_all_cells_V": {"mean": -0.309, "standard_error": 0.072, "cells": 127, "mean_from_the_stack_with_no_layer": -0.095}, "r2SCAN": {"vacuum_step_hafnia_less_silica_eV": -1.201, "slab_gap_eV": 4.348, "highest_filled_state_shares": {"Si": 0.03, "O": 0.95, "Hf": 0.02, "Pr": 0.01}, "lowest_empty_state_shares": {"Si": 0.01, "O": 0.45, "Hf": 0.46, "Pr": 0.08}, "threshold_shift_V": -0.243, "largest_force_left_eV_per_angstrom": 0.078, "dopants": {"Pr": {"effective_coordination_number": 5.47, "oxygen_bond_angstrom": 2.4, "share_of_its_oxygens_on_Si": 0.5, "share_of_its_oxygens_on_Hf": 0.6}}, "Si_O_Si_bridges": 43, "oxygens_on_one_Si": 10, "O_O_bonds": 0}, "structure_from_the_learned_potentials": {"cell_angstrom": [10.5, 10.5, 28.0], "elements": "Si O O O O O O Si O Si O O Si O Si Si O O O O O O O Si O Si Si Si O Si O O Si O Si O O O Si Si O O O O O O Si Si O O O O O O Si Si O O O O O Si Si O O O O Si O Si O Si Hf O O Hf O O Hf Hf Hf O O Hf O O Hf O O O O O O Hf Hf O O Hf O O O O O O O O Hf O O Hf O O Hf Hf O O Hf O O O O O O Hf O Hf O O O Hf O O O Hf Hf Hf Hf O O O O O Hf Hf O Pr O Pr O O Pr O Pr O", "tags": "1110101010101110100110010101011000111110100101100001110011010011010000012111122211122211212122121112111211122212212212112221211112122121212122221111111111", "positions_angstrom": [[4.816, 5.002, 14.805], [1.548, 0.347, 10.706], [8.842, 3.666, 15.419], [4.388, 4.452, 6.098], [3.218, 6.823, 12.118], [7.135, 4.186, 6.031], [1.118, 3.368, 14.346], [8.097, 5.47, 6.406], [5.07, 3.452, 10.71], [2.338, 1.19, 5.842], [4.8, 0.665, 11.612], [5.652, 2.505, 7.475], [5.755, 7.443, 9.636], [7.411, 4.688, 10.36], [7.778, 4.09, 14.098], [0.326, 8.301, 8.467], [5.214, 8.744, 10.423], [5.387, 7.601, 8.076], [7.51, 8.94, 7.009], [7.053, 9.572, 12.043], [1.264, 8.602, 11.848], [2.685, 3.723, 7.81], [7.8, 0.941, 7.6], [1.183, 1.893, 11.165], [9.202, 10.196, 5.454], [4.821, 1.844, 10.47], [0.176, 9.542, 5.785], [1.787, 7.363, 12.704], [9.549, 5.746, 5.706], [2.619, 2.934, 13.702], [8.448, 5.483, 13.616], [5.148, 8.707, 5.814], [6.307, 1.23, 8.247], [0.181, 9.492, 7.399], [1.137, 9.336, 10.445], [4.97, 6.515, 14.177], [9.618, 6.166, 10.343], [0.535, 6.432, 12.964], [5.833, 4.674, 9.953], [5.132, 10.328, 6.07], [3.581, 4.26, 14.002], [1.743, 5.409, 5.87], [5.978, 4.854, 8.312], [7.778, 2.798, 13.187], [0.517, 6.892, 7.677], [3.59, 1.787, 9.423], [4.01, 7.522, 13.389], [0.481, 6.482, 6.103], [0.49, 7.967, 5.317], [2.345, 2.781, 5.385], [3.814, 0.568, 5.525], [5.146, 6.098, 10.338], [1.819, 8.56, 9.191], [10.292, 1.861, 11.908], [2.765, 4.144, 6.24], [6.256, 7.944, 6.745], [6.293, 1.412, 9.815], [4.729, 8.919, 13.032], [8.501, 5.274, 7.982], [2.351, 2.589, 12.108], [6.557, 0.323, 5.407], [7.849, 10.387, 6.338], [5.478, 9.646, 11.759], [7.394, 7.202, 9.703], [1.267, 0.123, 5.213], [1.16, 2.629, 9.686], [5.297, 0.058, 7.696], [2.272, 2.344, 8.556], [1.971, 1.234, 7.426], [5.749, 4.013, 6.921], [7.004, 6.656, 6.126], [8.326, 5.783, 9.525], [9.914, 2.159, 22.352], [2.536, 7.863, 14.129], [7.15, 0.433, 19.105], [0.497, 5.704, 18.646], [9.478, 9.629, 17.492], [3.517, 3.908, 22.779], [2.074, 7.407, 21.257], [4.665, 5.656, 22.345], [8.352, 7.387, 17.401], [7.072, 5.702, 17.202], [4.417, 5.132, 16.377], [9.913, 5.658, 22.36], [5.914, 5.657, 20.76], [5.956, 0.406, 22.726], [3.061, 3.984, 17.368], [4.489, 4.088, 18.826], [8.765, 7.41, 22.787], [1.85, 3.874, 19.114], [8.768, 0.415, 22.787], [7.101, 7.421, 19.152], [8.766, 3.907, 22.782], [4.663, 9.154, 22.35], [0.733, 8.98, 18.549], [0.664, 9.152, 20.775], [8.847, 0.608, 15.285], [8.27, 3.92, 17.564], [6.901, 2.23, 17.125], [0.708, 3.91, 22.725], [1.353, 9.041, 16.654], [6.922, 9.115, 17.042], [1.448, 0.416, 19.0], [3.192, 9.155, 20.963], [9.49, 5.581, 17.191], [10.083, 8.916, 9.855], [0.544, 2.284, 18.726], [8.444, 2.16, 20.963], [0.708, 0.409, 22.725], [7.33, 7.409, 21.253], [1.466, 2.457, 16.894], [3.516, 7.407, 22.778], [9.915, 9.158, 22.362], [5.644, 5.775, 18.613], [8.443, 9.161, 20.976], [3.188, 5.657, 20.962], [10.434, 2.141, 15.498], [0.671, 2.158, 20.77], [9.484, 1.946, 17.435], [7.012, 3.881, 19.13], [0.662, 5.662, 20.773], [3.195, 2.156, 20.968], [5.957, 3.914, 22.725], [5.501, 2.157, 18.58], [3.517, 0.405, 22.781], [5.691, 9.069, 18.692], [4.622, 7.45, 18.369], [9.663, 9.22, 13.436], [9.795, 3.925, 18.953], [7.331, 0.41, 21.259], [1.803, 7.351, 19.139], [8.442, 5.66, 20.972], [5.956, 7.403, 22.721], [7.944, 0.427, 17.219], [7.328, 3.91, 21.253], [10.192, 9.447, 15.345], [4.663, 2.157, 22.358], [0.923, 0.554, 14.989], [5.917, 2.163, 20.775], [6.258, 4.306, 14.664], [0.707, 7.409, 22.735], [5.917, 9.153, 20.768], [2.079, 3.906, 21.252], [2.08, 0.406, 21.254], [1.582, 5.368, 16.959], [3.02, 0.433, 16.232], [9.31, 7.629, 15.631], [8.518, 0.753, 12.685], [9.834, 7.442, 18.754], [3.3, 1.703, 14.448], [0.082, 5.61, 15.066], [4.646, 0.223, 18.366], [8.877, 7.39, 12.157], [4.093, 2.306, 17.102]]}, "structure_after_r2SCAN": {"cell_angstrom": [10.5, 10.5, 28.0], "elements": "Si O O O O O O Si O Si O O Si O Si Si O O O O O O O Si O Si Si Si O Si O O Si O Si O O O Si Si O O O O O O Si Si O O O O O O Si Si O O O O O Si Si O O O O Si O Si O Si Hf O O Hf O O Hf Hf Hf O O Hf O O Hf O O O O O O Hf Hf O O Hf O O O O O O O O Hf O O Hf O O Hf Hf O O Hf O O O O O O Hf O Hf O O O Hf O O O Hf Hf Hf Hf O O O O O Hf Hf O Pr O Pr O O Pr O Pr O", "tags": "1110101010101110100110010101011000111110100101100001110011010011010000012111122211122211212122121112111211122212212212112221211112122121212122221111111111", "positions_angstrom": [[4.29, 4.95, 14.824], [1.364, 0.42, 10.608], [8.24, 3.586, 15.282], [4.388, 4.452, 6.098], [2.832, 6.868, 12.304], [7.135, 4.186, 6.031], [0.53, 3.327, 14.282], [8.097, 5.47, 6.406], [5.028, 3.408, 10.695], [2.338, 1.19, 5.842], [4.716, 0.606, 11.593], [5.652, 2.505, 7.475], [5.653, 7.388, 9.638], [7.366, 4.643, 10.349], [7.218, 4.019, 13.952], [0.326, 8.301, 8.467], [4.988, 8.662, 10.377], [5.387, 7.601, 8.076], [7.51, 8.94, 7.009], [6.893, 9.442, 11.878], [1.088, 8.807, 11.924], [2.685, 3.723, 7.81], [7.8, 0.941, 7.6], [0.867, 1.938, 11.016], [9.202, 10.196, 5.454], [4.781, 1.804, 10.466], [0.176, 9.542, 5.785], [1.486, 7.612, 12.888], [9.549, 5.746, 5.706], [2.06, 2.93, 13.674], [7.924, 5.408, 13.474], [5.148, 8.707, 5.814], [6.307, 1.23, 8.247], [0.181, 9.492, 7.399], [0.982, 9.387, 10.453], [4.525, 6.503, 14.333], [9.536, 6.171, 10.398], [0.186, 6.78, 13.242], [5.792, 4.634, 9.946], [5.132, 10.328, 6.07], [3.019, 4.249, 14.049], [1.743, 5.409, 5.87], [5.978, 4.854, 8.312], [7.237, 2.746, 13.018], [0.517, 6.892, 7.677], [3.543, 1.76, 9.442], [3.73, 7.589, 13.476], [0.481, 6.482, 6.103], [0.49, 7.967, 5.317], [2.345, 2.781, 5.385], [3.814, 0.568, 5.525], [5.053, 6.037, 10.338], [1.764, 8.578, 9.271], [9.893, 1.838, 11.569], [2.765, 4.144, 6.24], [6.256, 7.944, 6.745], [6.26, 1.368, 9.826], [4.639, 8.828, 12.999], [8.501, 5.274, 7.982], [1.884, 2.688, 12.066], [6.557, 0.323, 5.407], [7.849, 10.387, 6.338], [5.307, 9.55, 11.693], [7.295, 7.16, 9.77], [1.267, 0.123, 5.213], [1.063, 2.676, 9.563], [5.297, 0.058, 7.696], [2.272, 2.344, 8.556], [1.971, 1.234, 7.426], [5.749, 4.013, 6.921], [7.004, 6.656, 6.126], [8.287, 5.753, 9.538], [9.146, 2.062, 22.214], [2.361, 8.226, 14.202], [6.407, 0.346, 18.944], [-0.207, 5.624, 18.503], [8.783, 9.573, 17.381], [2.748, 3.811, 22.641], [1.306, 7.31, 21.119], [3.896, 5.559, 22.207], [7.643, 7.298, 17.235], [6.405, 5.605, 17.063], [3.873, 5.01, 16.402], [9.144, 5.562, 22.223], [5.146, 5.56, 20.622], [5.188, 0.309, 22.588], [2.381, 3.876, 17.29], [3.76, 3.97, 18.765], [7.996, 7.313, 22.649], [1.12, 3.786, 18.989], [8.0, 0.318, 22.649], [6.386, 7.321, 19.0], [7.997, 3.81, 22.644], [3.895, 9.057, 22.213], [0.006, 8.902, 18.427], [-0.104, 9.055, 20.637], [8.196, 0.533, 15.13], [7.571, 3.835, 17.424], [6.209, 2.139, 16.972], [-0.061, 3.813, 22.587], [0.668, 8.973, 16.54], [6.235, 9.017, 16.882], [0.724, 0.328, 18.886], [2.424, 9.058, 20.825], [8.812, 5.504, 17.039], [9.986, 8.9, 9.802], [-0.182, 2.195, 18.605], [7.675, 2.063, 20.825], [-0.06, 0.312, 22.587], [6.561, 7.312, 21.116], [0.786, 2.376, 16.808], [2.748, 7.31, 22.64], [9.147, 9.061, 22.224], [4.926, 5.654, 18.442], [7.674, 9.064, 20.838], [2.42, 5.56, 20.824], [9.814, 2.078, 15.415], [-0.098, 2.061, 20.632], [8.786, 1.842, 17.309], [6.286, 3.78, 18.975], [-0.106, 5.564, 20.636], [2.427, 2.059, 20.831], [5.189, 3.816, 22.588], [4.811, 2.042, 18.439], [2.748, 0.308, 22.644], [4.987, 8.951, 18.533], [3.916, 7.34, 18.223], [9.258, 9.263, 13.289], [9.071, 3.844, 18.808], [6.562, 0.313, 21.121], [1.067, 7.261, 19.002], [7.673, 5.563, 20.834], [5.188, 7.306, 22.583], [7.239, 0.337, 17.041], [6.559, 3.813, 21.116], [9.539, 9.383, 15.233], [3.895, 2.06, 22.22], [0.275, 0.504, 14.89], [5.149, 2.066, 20.637], [5.707, 4.227, 14.561], [-0.062, 7.312, 22.597], [5.149, 9.056, 20.63], [1.31, 3.81, 21.115], [1.311, 0.309, 21.116], [0.924, 5.279, 16.834], [2.345, 0.292, 16.106], [8.614, 7.581, 15.459], [8.173, 0.769, 12.492], [9.114, 7.359, 18.596], [2.692, 1.654, 14.368], [-0.573, 5.498, 14.972], [3.924, 0.078, 18.147], [8.527, 7.389, 12.127], [3.392, 2.205, 17.007]]}, "notes_on_the_results": {"known_limit": "Where our DFT code holds a lanthanide's 4f shell in the core, it uses pslibrary's PAW files with an added f projector. That projector was set by agreement with VASP, so a repeat in VASP isn't wholly independent. "}, "run_times": ["melt and quench of 2 cells with the learned potential PET-MAD, 64 runs (154 atoms): 2,975 to 7,373 s each on 4 vCPUs (AMD EPYC, Intel Xeon).", "r²SCAN relaxation in our DFT code, 128 runs (154 atoms): 126 to 710 s each on 16 vCPUs (AMD EPYC, Intel Xeon).", "HSE06 single point in our DFT code, 4 runs (154 atoms): 412 to 942 s each on 16 vCPUs (AMD EPYC, Intel Xeon)."]}